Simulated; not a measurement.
{"formula": "Pd4S", "space_group": "P-42_1c", "property": "lattice thermal conductivity", "of": {"temperature_K": 600}, "method": {"name": "the phonons' Boltzmann equation with three-phonon, four-phonon and isotope scattering but none by electrons, and wave-like tunnelling between branches, on forces from r²SCAN", "program": "The DFT code, phono3py 4.13 and FourPhonon 1.3, with our own scripts for the force constants", "known_error": "In our tests near 300 K, some in PBEsol, crystals that were too anharmonic for this method or had imaginary modes came out at 0.3 to 4 times the measured value."}, "notes": ["In r²SCAN the crystal has no gap, or one of under 0.1 eV. Heat that electrons carry, which is most of a good metal's, is left out, and so is their scattering of phonons. In our test, InAs, InSb and black phosphorus, whose calculated gaps are under 0.1 eV, came within 13% of their measured conductivities. Cu, TiC and θ-TaN came within 15% of the lattice's part in published calculations that have that scattering, but W was 4 times as high. Al was about 2 to 3.5 times as high as published even without it. TiN, HfN, TaC and NbC, which were checked for their high values, were 4 to 9 times as high as published lattice parts.", "The supercells' electrons are smeared by 0.2 eV, which weakens any anomaly that comes from the Fermi surface.", "Wavevectors q are in the reciprocal axes of the conventional cell."], "caution": "Some of these results are doubtful; see the notes after them.", "values": {"conductivity_W_per_m_K": null}, "structure": {"cell": {"a": 5.15, "c": 5.617}, "sites": [["Pd", "8e", 0.1488, 0.2676, 0.3421], ["S", "2a", 0, 0, 0]], "relaxed_in": "r²SCAN", "starting_structure": "a calculated one from the Materials Project"}, "ground_state": {"method": "r²SCAN", "program": "dft", "energy_above_hull_meV_per_atom": 0, "magnetic_order": "none"}, "notes_on_the_results": {"notes": ["The conductivity isn't settled, since in displacements as large as thermal motion's at 600 K the cubic forces are 34.2% of the harmonic ones, and we trust force constants of the lattice at rest only up to 30%. The fitted force constants give no imaginary phonon.", "Its phonons' widths are on average 11.3% of their frequencies, where we trust this perturbation theory only up to 8%. The solution itself came to 0.90 W/(m K), as a mean over directions. That and the figures below may be far off, and count as no values. In our tests, crystals that were too anharmonic mostly came out at 0.4 to 0.9 times their measured conductivities, but CuI at 4 times. The force constants were fitted to the forces in 128 randomly displaced supercells, without the long-range forces of Born charges, which need a gap.", "By direction, the solution came to 0.90 W/(m K) in the plane of a and b, and 0.91 along c.", "The heat capacity is 2.74 MJ/(m³ K). In displacements as large as classical thermal motion's, the cubic forces are 34% of the harmonic ones. The strongest bonds set that figure, which says little of a loosely held atom. Over all the modes, most of which carry little heat, the phonons' widths are on average 11.3% of their frequencies. Four-phonon collisions make 22% of the scattering of those that carry the heat.", "Half of the heat is carried by phonons below 56 cm⁻¹, and nine tenths below 139, in a spectrum that reaches 324 and whose widest gap runs from 184 to 225. Half is carried by free paths of over 1.9 nm, in modes that hold 2.2% of the heat capacity. Half is carried by phonons that are faster than 1.7 km/s, and half by those that live longer than 0.98 ps. These medians follow whichever modes still carry the heat, so more scattering can raise them.", "By frequency, in steps of 20 cm⁻¹ from zero, the shares of the heat are 10, 28, 15, 13, 12, 7, 6, 4 and 2%, with 4% above 180. By branch, counted from the lowest at each wavevector, the first 6 carry 18, 19, 21, 4, 4 and 4%, and the other 24 together 30%.", "These are the 8 modes with the largest shares of the heat on this mesh of 1,089 wavevectors, each with its number of equivalent wavevectors, its frequency, speed and lifetime, and their joint share: branch 3 at q = (1/11, 0, 0), ×4, 28 cm⁻¹, 4.5 km/s, 7.8 ps, 5.4%; branch 3 at q = (1/11, 0, 1/9), ×8, 38 cm⁻¹, 4.1 km/s, 3.2 ps, 3.3%; branch 3 at q = (0, 0, 1/9), ×2, 29 cm⁻¹, 4.3 km/s, 7.8 ps, 2.8%; branch 3 at q = (1/11, 1/11, 0), ×4, 38 cm⁻¹, 4.3 km/s, 4.8 ps, 2.6%; branch 2 at q = (1/11, 0, 1/9), ×8, 18 cm⁻¹, 2.0 km/s, 8.3 ps, 2.1%; branch 3 at q = (1/11, 1/11, 1/9), ×8, 46 cm⁻¹, 3.9 km/s, 2.4 ps, 2.0%; branch 2 at q = (1/11, 0, 0), ×4, 12 cm⁻¹, 2.1 km/s, 12 ps, 1.7%; branch 1 at q = (1/11, 0, 0), ×4, 10 cm⁻¹, 1.8 km/s, 16 ps, 1.7%. The modes nearest Γ also stand for the longer waves that the mesh misses, so their shares, and those of the lowest frequencies, depend on the mesh. The four-phonon rates are sampled at random, so the lifetime and share of a mode that is scattered mostly that way can be far off.", "It would be 18% higher without four-phonon scattering, the same with one isotope of each element, and the same by relaxation times, which treat every collision as resisting the flow. Tunnelling between modes gives 41% of it, or 0.37 W/(m K), which is left out of the shares of the heat above. Tunnelling isn't calculated again for any figure in grains, with one isotope or without four-phonon scattering. Our own correction for the longest sound waves, which phono3py's mesh samples poorly, gives 6% of the conductivity. In grains of 100 nm, whose walls scatter every phonon, it is 0.86 W/(m K), or 96% as much.", "At 600 K its phonons are strongly damped. Heat then also shifts their frequencies, which is left out, and can change the value by a third or more.", "A separate calculation of its harmonic spectrum, by frozen waves, found no imaginary mode at its own wavevectors."]}, "run_times": {"this_property": ["Drawing of randomly displaced supercells: 2 s on 4 vCPUs (AMD EPYC).", "r²SCAN single point, 132 runs: from 18 s (30 atoms, 60 k-points) to 86 s (50 atoms, 60 k-points) on 16 vCPUs, summing to 80 min.", "phono3py and FourPhonon, phonon Boltzmann transport with three-phonon scattering and randomly sampled four-phonon processes, after a fit of force constants to given forces (10 atoms, 1,089 three-phonon q-points): 3.5 min on 16 vCPUs (AMD EPYC).", "Together these used 22 vCPU-hours."]}}